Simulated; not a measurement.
{"formula": "Ba2PtAu3Sn4", "space_group": "P-4m2", "property": "optical response and colour of a metal", "method": {"name": "r²SCAN", "program": "dft", "known_error": "In our tests on 21 metals, its reflectance near 633 nm missed the measured one by 4 percentage points in the median, but by 19 to 28 in copper, TiN and AuAl₂, and in an earlier test by 38 in VN."}, "notes": ["The spectrum is that of independent particles, without local fields or spin–orbit coupling. The free electrons' damping isn't calculated, but taken as 0.1 eV. The transitions between bands are smeared by 0.1 eV, and their lifetimes, which would smooth peaks and dips, are left out.", "A reflectance is a flat surface's at normal incidence, and the colour is that of its mirror reflection in daylight. They and ε are means over polarisations. The film is free-standing and has that mean ε, and the sunlight is AM1.5G. The sphere is far smaller than the wavelength, and a value for a range is a mean over photon energy.", "r²SCAN puts the filled d bands of Au too high, so any transitions from them begin too low, in a true metal by some tenths of an eV.", "The lowest plasmon is taken as the first energy at which ε₁ rises through zero with an ε₂ under 2, or under 5 if that zero is sharp. The strongest peak of energy loss can lie far higher. Over 8 eV ε₁ often grazes zero, so the plasmon can be many eV wide, and another zero could have counted. Its energy hasn't been tested against measurement."], "structure": {"cell": {"a": 4.833, "c": 11.075}, "sites": [["Ba", "2g", 0, 0.5, 0.2422], ["Pt", "1a", 0, 0, 0], ["Au", "1b", 0.5, 0.5, 0], ["Au", "2g", 0, 0.5, 0.6335], ["Sn", "1c", 0.5, 0.5, 0.5], ["Sn", "1d", 0, 0, 0.5], ["Sn", "2g", 0, 0.5, 0.8843]], "relaxed_in": "r²SCAN", "starting_structure": "a calculated one from the Alexandria database"}, "values": {"unscreened_plasma_energy_of_free_electrons_eV": 4.7, "least_unscreened_plasma_energy_over_polarisations_eV": 3.07, "polarisation_of_plasmon_and_onset": "across c", "lowest_plasmon_eV": 11.26, "interband_onset_eV": null, "reflectance_percent": {"450 nm": 46, "550 nm": 56, "633 nm": 59, "650 nm": 59}, "permittivity_at_633_nm": {"ε1": -6.4, "ε2": 16}, "interband_ε2": {"0.5 eV": 49, "0.75 eV": 32, "1 eV": 27, "1.25 eV": 25, "1.5 eV": 19, "2 eV": 15, "3 eV": 9.2, "5 eV": 6.4}, "plasmonic_quality_−ε1/ε2_at_633_nm": 0.39, "colour_CIELAB": {"L*": 79, "a*": 1, "b*": 9, "C*": 9}, "sunlight_absorbed_by_an_opaque_piece_percent": 39, "daylight_through_a_10_nm_film_percent": 34, "width_of_hyperbolic_range_eV": 0.0, "absorption_of_a_small_sphere_in_water_um2_per_um3": {"400 to 700 nm": 23, "700 to 1350 nm": 6.2}, "mean_interband_ε2_from_800_to_2500_nm": 28}, "ground_state": {"method": "r²SCAN", "program": "dft", "energy_above_hull_meV_per_atom": 33, "magnetic_order": "none"}, "notes_on_the_results": {"notes": ["The free electrons' plasma energy is 4.70 eV (5.3 across c and 3.1 along c). The plasmon is given for light polarised across c, where the crystal conducts best. With the transitions between bands, the lowest plasmon lies at 11.26 eV, where that polarisation's ε₁ rises through zero and ε₂, with the free electrons' part, is 1.1.", "For light polarised across c, the ε₂ of the transitions between bands is already over 1 at 0.3 eV, the lowest energy that is looked at, so no onset is given. A clear window, in which it stays under 1 just above the plasmon, is looked for only where the plasmon lies under 5 eV.", "At 633 nm, depending on the polarisation, it reflects 62% across c and 53% along c, a contrast of 9 points.", "The absorption of a small sphere of it in water has no strong, clear peak between 0.5 and 5 eV, but rises to 67 μm² per μm³ by 5 eV. The sphere's plasmon needs ε₁ near −3.5 and a small ε₂.", "From 2.38 eV to 4.61 eV, ε₁ is negative for one polarisation and positive for another. But to count as hyperbolic it has to be larger in size than ε₂ in both, and no such range is 0.05 eV wide. Within that stretch it comes nearest at 2.68 eV, where ε is −4.1 + 9.3i across c and 3.2 + 8.6i along c."]}, "run_times": {"this_property": ["r²SCAN single point with independent-particle optics (10 atoms, 256 k-points, 128-point k-mesh for the optics, 165 bands, k·p interpolation between the k-points): 2.2 min on 4 vCPUs (AMD EPYC)."]}}